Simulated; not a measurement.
{"formula": "U2Co2Al", "space_group": "P4/mbm", "property": "surface energy and work function", "of": {"face": "(1 1 0)", "termination": "half a plane of U2Co2, with Co at 1.40 Å beneath it as cut"}, "method": {"name": "r²SCAN on a slab", "program": "dft", "known_error": "In our r²SCAN tests on four faces of Fe and Ni, work functions were 0.25 to 1.0 eV too low, and Fe's mean surface energy matched measurement; other magnets' are untested."}, "notes": ["The slab was started in the crystal's magnetic order, and no other was tried at the face.", "Its f electrons can settle in other orbitals than the crystal's, which isn't checked directly. In our tests that moved a metal's surface energy by about 0.1 J/m², and made an oxide's far too high.", "The surface stress is rough: in our test on one face of a metal, it went from 0.8 to 1.9 N/m with the mesh and the thickness.", "The moments are sizes, for each element's outermost atoms, however deep those lie. Each is within a sphere whose radius is about 0.4 of its atom's shortest bond, so a change in that bond at the face changes the value by that alone.", "The cut leaves half of one plane on each side, and a face that ends in a whole plane can have very different values.", "The slab is bare and stoichiometric. A learned potential (PET-OMat) chose its cut and starting positions, from which r²SCAN relaxed it. A reconstruction may have been missed, and no other thickness was tried.", "The values leave out spin–orbit coupling.", "The remaining notes are on the crystal's structure and ground state.", "r²SCAN puts the magnetic metals Cr, Fe and Co too low in energy beside many of their compounds, so one that has been made can seem unstable, most of all where that element is among its competing phases.", "A partly filled 5f shell has several states in r²SCAN, and a calculation can end in one that is up to 0.1 eV per atom above the lowest, with another gap and another ranking of the magnetic orders. In our tests, r²SCAN's volumes for metals with moments on uranium ran from 4% too small to 7% too large.", "DFT can miss strong correlation in the 5f bands of uranium, so the real states at the Fermi level may be quite different.", "r²SCAN can give a metal moments that are too large, or that the real one lacks, and can choose the wrong order."], "caution": "The crystal's structure or ground state is in some doubt; see the notes after the results.", "structure": {"cell": {"a": 6.923, "c": 3.584}, "sites": [["U", "4g", 0.1665, 0.6665, 0], ["Co", "4h", 0.3572, 0.8572, 0.5], ["Al", "2b", 0, 0, 0.5]], "relaxed_in": "r²SCAN", "starting_structure": "a calculated one from the Materials Project", "slab": {"atoms": 30, "thickness_A": 14.7, "surface_cell": {"a": 3.58, "b": 9.79, "gamma": 90.0}}}, "values": {"surface_energy_J_per_m2": 1.81, "work_function_eV": 3.58, "tensile_surface_stress_averaged_over_directions_N_per_m": 1.3, "outer_atoms_move_out_from_slab_middle_A": {"U": -0.27, "Co": -0.08}, "moment_within_spheres_of_topmost_atoms_μB": {"Co": 1.15, "U": 1.97}, "their_moment_within_spheres_in_the_crystal_μB": {"Co": 0.63, "U": 1.59}}, "ground_state": {"method": "r²SCAN", "program": "dft", "energy_above_hull_meV_per_atom": 118, "magnetic_order": "ferrimagnetic"}, "notes_on_the_results": {"notes": ["The cut breaks 22.8 U–Co (2.80 Å), 11.4 U–Al (3.14 Å), 5.7 Co–Al (2.66 Å), 5.7 Co–Co (2.80 Å) and 5.7 U–U (3.26 Å) bonds per nm², for the two new faces together.", "Another cut of this face gives 1.69 J/m², as the mean of its two sides.", "Another cut of this face gives 1.7 J/m², as the mean of its two sides.", "The remaining notes are on the crystal's structure and ground state.", "The ground state's moments on uranium are the spins alone, without the orbital moments that spin–orbit coupling brings. The real moments on uranium, and their order, may be quite different, and in many such metals they vanish.", "Spin–orbit coupling takes the ground state's density of states at the Fermi level from 0.82 to 1.12 per eV per atom. So large a change may come from a sharp peak, and is then unreliable."]}, "run_times": {"this_property": ["The learned potential PET-OMat, first guess at the structure, which DFT may not use (10 atoms): 15 s on 4 vCPUs (AMD EPYC).", "The learned potential PET-OMat, screening and relaxations of candidate slabs, 3 runs (at most 96 atoms): from 41 s (1 face) to 2.5 min (12 faces) on 16 vCPUs, summing to 4.2 min.", "r²SCAN relaxation in a fixed cell, 6 runs (spin-polarised, cell with vacuum): from 3.2 min (40 atoms, 33 k-points, 7 steps) to 8.9 min (50 atoms, 24 k-points, 6 steps) on 16 vCPUs, summing to 32 min.", "r²SCAN single point, 11 runs (spin-polarised): from 52 s (10 atoms, 1,280 k-points) to 6.7 min (60 atoms, 48 k-points, cell with vacuum) on 16 vCPUs, summing to 34 min.", "Together these used 19 vCPU-hours.", "These runs were for 6 cuts of its faces together."]}}